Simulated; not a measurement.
{"formula": "Fr2KAmCl6", "space_group": "Fm-3m", "property": "effective masses", "method": {"name": "r²SCAN+rVV10 without spin–orbit coupling or phonons, as the bare bands' conductivity masses, averaged over each edge's carriers at 300 K", "program": "The DFT code and BoltzTraP2 26.3.1"}, "notes": ["The distance to the next band is the least at one k-point, among the states within 0.1 eV of the edge.", "The masses are averaged over magnetic domains.", "A density-of-states mass is that of one band with both spins which would hold as many carriers.", "Spin–orbit coupling splits a degenerate valence top, and in our tests on nine cubic crystals made the holes' density-of-states mass 1.8 times lighter.", "The moments are held in their order, which a real crystal may have lost at 300 K. Another order, even of nearly the same energy, can halve or double a heavy mass.", "In reality an actinide's 5f bands are much changed by spin–orbit coupling and by correlation, which are left out, so the figures for any edge that is made of them are only a rough guide.", "The remaining notes are on the crystal's structure and ground state.", "Nearly all the compounds of Am and Fr from which the hull is built are copies of like elements' compounds, so a missing competing phase is likelier than usual.", "A partly filled 5f shell has several states in r²SCAN, and a calculation can end in one that is up to 0.1 eV per atom above the lowest, with another gap and another ranking of the magnetic orders. In our tests against measurement, r²SCAN bound trivalent americium too weakly, by about 0.8 eV for each Am atom, and tetravalent by 0.4. So it can make americium divalent where it really isn't.", "The ground state's moments on americium are the spins alone, without the orbital moments that spin–orbit coupling brings. In trivalent americium, the usual kind, the orbital moment cancels the spin, so americium may really have no moment.", "r²SCAN puts the filled 5f levels of americium too high and the empty ones too low, so the real gap may be much wider than r²SCAN's, as it was by 1.5 to 2 eV in our tests of three dioxides.", "With spin–orbit coupling a gap in r²SCAN+rVV10 is usually too narrow, so it needn't be nearer the real one than the gap without.", "r²SCAN+rVV10 can choose the wrong magnetic order, or give one to a crystal that really has none."], "caution": "Some of these results are doubtful; see the notes after them.", "values": {"electron_mass_mₑ": 18, "electron_density_of_states_mass_mₑ": 5.3, "effective_density_of_conduction_states_at_300_K_per_cm3": 3.1e+20, "conduction_bottom_at": "L", "distance_to_the_next_conduction_band_of_its_spin_eV": 3.1, "distance_to_the_conduction_bottom_of_the_other_spin_eV": 2.56, "hole_mass_mₑ": 33, "hole_density_of_states_mass_mₑ": 12, "effective_density_of_valence_states_at_300_K_per_cm3": 1e+21, "valence_top_at": "Γ", "distance_to_the_next_valence_band_of_its_spin_eV": 0.0, "distance_to_the_valence_top_of_the_other_spin_eV": 1.8}, "structure": {"cell": {"a": 11.238}, "sites": [["Fr", "8c", 0.25, 0.25, 0.25], ["K", "4a", 0, 0, 0], ["Am", "4b", 0.5, 0.5, 0.5], ["Cl", "24e", 0.2609, 0, 0]], "relaxed_in": "r²SCAN+rVV10", "starting_structure": "a guess, made by putting other elements into another crystal's structure, with its cell estimated from like compounds, by learned potentials and a fit to DFT's volumes"}, "ground_state": {"method": "r²SCAN+rVV10", "program": "dft", "energy_above_hull_meV_per_atom": 12, "magnetic_order": "ferromagnetic", "kind_of_order_is_decided_in_this_method": false}, "notes_on_the_results": {"notes": ["Two bands of one spin meet at the valence top, to within 5 meV.", "The gap of these bands, 0.66 eV, is well under HSE06's, 3.10, so their edges may be other states than the real ones, or have other shapes.", "The remaining notes are on the crystal's structure and ground state.", "The magnetic order is undecided, since the lowest states are too close to rank with confidence. The spins lie 7.9 Å or more apart and hardly couple, so they would be paramagnetic at all but the lowest temperatures.", "A distortion to a lower symmetry strains the crystal by up to 1.5%, which is averaged out in the structure that is given."], "on_the_method": {"known_error": "We have no test on magnets or on bands as narrow as its electrons' and holes', whose masses depend strongly on the functional, and whose real carriers often hop as small polarons."}}, "run_times": {"this_property": ["r²SCAN+rVV10 single point with band energies, 4 runs (10 atoms, 5×5×5 k-mesh, spin-polarised): from 18 s (bands at 26 k-points) to 56 s (bands at 320 k-points) on 16 vCPUs (Intel Xeon), summing to 2.5 min.", "BoltzTraP2, band interpolation and Boltzmann transport (10 atoms, 4 bands, 35 irreducible k-points): 3 s on 4 vCPUs (AMD EPYC).", "Together these used 40 vCPU-minutes."]}}